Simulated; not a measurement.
{"formula": "BaAg2GaO4", "space_group": "I222", "property": "magnetic ground state among collinear orders", "method": {"name": "r²SCAN", "program": "dft", "known_error": "On oxides and halides that come out as metals without a U in our tests, it told rightly whether a magnet has a net moment or is an antiferromagnet in 25 of 44, and gave moments to 32 of 38 that have no magnetic order. Its competing phases and elements may have used any of our builds. Put on one zero, their energies agreed within 0.13 meV per atom in nine of ten, but about one magnetic run in fifty ended in another state."}, "caution": "Some of these results are doubtful; see the notes after them.", "structure": {"cell": {"a": 5.783, "b": 5.979, "c": 6.902}, "sites": [["Ag", "4i", 0, 0, 0.2918], ["Ba", "2b", 0.5, 0, 0], ["Ga", "2d", 0, 0.5, 0], ["O", "8k", 0.1837, 0.3201, 0.1592]], "relaxed_in": "r²SCAN", "starting_structure": "a calculated one from the Alexandria database"}, "values": {"magnetic_order": "none", "kind_of_order_is_decided_in_this_method": true, "net_moment_μB_per_formula_unit": 0.0}, "ground_state": {"method": "r²SCAN", "program": "dft", "energy_above_hull_meV_per_atom": 76}, "notes_on_the_results": {"notes": ["No lower state came from starting with parallel or opposed spins. The first, coarse run had moments, which died in the relaxation.", "By the formula's charges, there are holes on its Ag or its anions, which r²SCAN may spread too far. So the real crystal may have moments or a gap, as most other salts with such holes do in our calculations."]}}